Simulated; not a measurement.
{"formula": "Ru4Al3Ge", "space_group": "Pmmm", "property": "Mössbauer parameters", "of": {"nucleus": "99Ru"}, "method": {"name": "r²SCAN", "program": "dft", "known_error": "In our tests its isomer shifts missed 11 measured ones by 0.06 mm/s on average, of a range of 1.9."}, "notes": ["The parameters are for atoms at rest. Velocities are for the γ ray of 89.4 keV. The coupling is eQVzz, for the excited level's tabulated quadrupole moment Q of +231 mb (Stone, IAEA, INDC(NDS)-0833, 2021). A site's number counts its element's sites in the structure's order.", "The isomer shift is against Ru metal, from the density at the nucleus by a straight line that is fitted to the measured shifts of 11 sites. Four of those are complex ions, which we calculated in salts of our own choice. We haven't compared this nucleus's calculated couplings with measured ones."], "values": {"sites": {"Ru1": {"isomer_shift_mm_per_s": -0.4, "quadrupole_coupling_mm_per_s": -0.14, "Vzz_1e21_V_per_m2": -1.78, "asymmetry": 0.74, "Vzz_axis": "along a"}, "Ru2": {"isomer_shift_mm_per_s": -0.51, "quadrupole_coupling_mm_per_s": -0.24, "Vzz_1e21_V_per_m2": -3.14, "asymmetry": 0.5, "Vzz_axis": "along c"}, "Ru3": {"isomer_shift_mm_per_s": -0.45, "quadrupole_coupling_mm_per_s": -0.14, "Vzz_1e21_V_per_m2": -1.77, "asymmetry": 0.21, "Vzz_axis": "along b"}}, "mean_isomer_shift_mm_per_s": -0.46}, "structure": {"cell": {"a": 2.987, "b": 4.218, "c": 8.432}, "sites": [["Ru", "1a", 0, 0, 0], ["Ru", "1c", 0, 0, 0.5], ["Ru", "2r", 0, 0.5, 0.2563], ["Al", "1f", 0.5, 0.5, 0], ["Al", "2s", 0.5, 0, 0.2441], ["Ge", "1h", 0.5, 0.5, 0.5]], "relaxed_in": "r²SCAN", "starting_structure": "a calculated one from the Alexandria database"}, "ground_state": {"method": "r²SCAN", "program": "dft", "energy_above_hull_meV_per_atom": 1, "magnetic_order": "none"}, "notes_on_the_results": {"notes": ["At Ru1, a coarser mesh of k-points changes the quadrupole coupling by 0.01 mm/s.", "At Ru3, a coarser mesh of k-points changes the quadrupole coupling by 0.01 mm/s.", "By Löwdin's projections, Ru1's d orbitals hold 7.65 electrons, and dxy + dx²−y² − (dxz + dyz)/2 − dz² is −0.01, with z along the axis of Vzz; Ru2's d orbitals hold 7.58 electrons, and dxy + dx²−y² − (dxz + dyz)/2 − dz² is −0.09, with z along the axis of Vzz; Ru3's d orbitals hold 7.60 electrons, and dxy + dx²−y² − (dxz + dyz)/2 − dz² is −0.06, with z along the axis of Vzz. These counts move charge from anions to cations, so they compare only between sites with like neighbours, and to about 0.03 electron. A positive imbalance makes Vzz more positive, but uneven p orbitals, which aren't counted, often outweigh it."]}, "run_times": {"this_property": ["r²SCAN single point with electric field gradients, 2 runs (8 atoms): 11 s (1,728 k-points) and 19 s (3,640 k-points) on 16 vCPUs (AMD EPYC).", "r²SCAN single point (8 atoms, 840 k-points): 21 s on 4 vCPUs (AMD EPYC).", "Together these used 9.4 vCPU-minutes."]}}